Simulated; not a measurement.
{"formula": "BaMn2As2", "space_group": "I4/mmm", "property": "sound speeds, the Debye temperature, and rough estimates of the thermal conductivity", "method": {"name": "Christoffel's equation for sound, starting from the crystal as relaxed in PBEsol", "program": "dft", "run_in": "PBEsol", "by_quantity": ["Debye temperature, longitudinal speed of sound, transverse speed of sound: PBEsol, from the elastic constants"], "in_general": "The elastic constants, from strained cells in the ground state's own method, give the speeds and the Debye temperature. Cahill's model gives the conductivity of a glass, and Slack's formula a rough one for the crystal, with no scattering calculated and the anharmonicity guessed from Poisson's ratio. In our test on 51 measured crystals, with r²SCAN's elastic constants, Slack's was typically off by a factor of 2.6, either way. The ground state's own program gives the stresses. Our own scripts fit the elastic constants to them, and apply the published formulas."}, "values": {"longitudinal_sound_speed_of_a_polycrystal_in_km/s": 4.02, "shear_sound_speed_of_a_polycrystal_in_km/s": 2.35, "Debye_mean_of_the_sound_speeds_in_km/s": 2.6, "highest_sound_speed_in_any_direction_in_km/s": 4.16, "lowest_sound_speed_in_any_direction_in_km/s": 2.1, "acoustic_impedance_of_a_polycrystal_in_MRayl": 25.4, "Debye_temperature_from_the_elastic_constants_in_K": 281, "least_lattice_thermal_conductivity_at_300_K_by_Cahill's_model_in_W/(m_K)": 0.61, "lattice_thermal_conductivity_at_300_K_by_Slack's_formula_in_W/(m_K)": null}, "structure": {"cell": {"a": 4.005, "c": 13.018}, "sites": [["Ba", "2a", 0, 0, 0], ["Mn", "4d", 0, 0.5, 0.25], ["As", "4e", 0, 0, 0.3579]], "relaxed_in": "PBEsol", "starting_structure": "a calculated one from the Materials Project"}, "notes_on_the_results": {"notes": ["Sound, from the elastic constants by the DFT code's PBEsol: in a polycrystal 4.02 km/s lengthwise and 2.35 in shear, from a bulk modulus of 55.4 GPa, a shear modulus of 35.0 GPa and a density of 6.32 g/cm³. Its acoustic impedance is 25.4 MRayl.", "The three waves' speeds in km/s are 4.16, 2.53 and 2.38 along a; 3.59, 2.38 and 2.38 along c. Over all directions they range from 2.10 to 4.16.", "Debye temperature: 281 K, from a mean speed of 2.60 km/s, which is over the single crystal's directions and weights the slowest waves most.", "Cahill's model gives 0.61 W/(m K) at 300 K for the conductivity that its lattice would have as a glass, which is roughly the least that it could have.", "In PBEsol it is a metal, whose electrons carry and scatter heat, so Slack's estimate is left out."]}, "run_times": {"this_calculation": ["PBEsol relaxation in a fixed cell for the elastic constants, 5 runs (5 atoms, 17×17×17 k-mesh, spin-polarised): from 56 s (1 step) to 6.5 min (5 steps) on 16 vCPUs, summing to 18 min."]}}